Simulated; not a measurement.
{"formula": "NdSm2Tb5", "space_group": "Pbam", "property": "Bader charges", "method": {"name": "r²SCAN, with Bader's analysis of the density", "program": "our DFT code", "known_error": "In our tests on ten compounds of lanthanides with 4f in the core, our DFT code's charge on the lanthanide was 0.03 to 0.08 e higher than VASP's, and no other element's differed by more."}, "notes": ["A Bader charge is not an oxidation state: in a salt it's usually smaller, and in an alloy it also counts how the atoms share the space.", "Our own script averages the atoms' charges, and gives any maximum of the density on a bond between two like atoms of a non-metal or metalloid to those atoms.", "Electrons between the atoms, as in an electride, count as an atom's unless the density has a maximum there.", "The remaining notes are on the crystal's structure and ground state.", "Nd, Sm and Tb are calculated as trivalent, with their 4f electrons held in the core, so those moments and levels are left out. Their PAW files are pslibrary's, regenerated with an added f projector that was set by agreement with VASP."], "values": {"mean_charges_e": {"Nd": 0.02, "Sm": 0.05, "Tb": -0.02}, "mean_basin_volumes_Å3": {"Nd": 33.5, "Sm": 32.6, "Tb": 32.8}, "electrons_outside_the_atoms_per_formula_unit": 0.02}, "structure": {"cell": {"a": 7.19, "b": 14.389, "c": 5.078}, "sites": [["Nd", "2a", 0, 0, 0], ["Sm", "4h", 0.2484, 0.3742, 0.5], ["Tb", "2c", 0, 0.5, 0], ["Tb", "4g", 0.0015, 0.7488, 0], ["Tb", "4h", 0.2508, 0.6256, 0.5]], "relaxed_in": "r²SCAN", "starting_structure": "a calculated one from the Alexandria database"}, "ground_state": {"method": "r²SCAN", "program": "our DFT code", "energy_above_hull_meV_per_atom": 26, "magnetic_order_without_4f_moments": "none"}, "notes_on_the_results": {"notes": ["The density has maxima away from the nuclei, whose 0.02 electrons per formula unit belong to no atom."]}, "run_times": {"this_property": ["Our DFT code, r²SCAN single point with Bader charges (16 atoms, 180 k-points): 21 s on 16 vCPUs (AMD EPYC)."]}}